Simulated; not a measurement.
{"formula": "RbTlCdI4", "space_group": "P2_1/m", "property": "electric field gradients and quadrupole couplings", "method": {"name": "r²SCAN+rVV10", "program": "dft", "known_error": "In our tests on 74 crystals, 83 quadrupole couplings of various elements lay typically 10% from the measured ones, and within 25% four times in five, though small ones can be far off."}, "notes": ["The gradients are for atoms at rest. Vzz is the tensor's principal value of largest size. A coupling is the size of eQVzz/h, for the isotope's tabulated quadrupole moment Q (Stone, IAEA, INDC(NDS)-0833, 2021). A site's number counts its element's sites in the structure's order.", "Spin–orbit coupling is left out, which can move the gradients at and beside Tl and I. In our tests it moved some heavy elements' by next to nothing, and Bi's in Bi₂Se₃ by over half.", "We haven't compared a gradient at Tl with measurement, so the known error doesn't cover it.", "The remaining notes are on the crystal's structure and ground state.", "Without spin–orbit coupling, the gap in r²SCAN+rVV10 of a halide of Tl or Pb is typically about 10% too narrow.", "With spin–orbit coupling a gap in r²SCAN+rVV10 is usually too narrow, so it needn't be nearer the real one than the gap without."], "structure": {"cell": {"a": 8.082, "b": 8.09, "c": 9.517, "beta": 107.94}, "sites": [["Rb", "2e", 0.2268, 0.25, 0.0576], ["Tl", "2e", 0.2424, 0.25, 0.5623], ["Cd", "2e", 0.7682, 0.25, 0.205], ["I", "2e", 0.5771, 0.25, 0.4011], ["I", "2e", 0.59, 0.25, 0.903], ["I", "4f", -0.0114, 0.0098, 0.7296]], "relaxed_in": "r²SCAN+rVV10", "starting_structure": "a calculated one from the Alexandria database"}, "values": {"sites": {"Rb": {"Vzz_1e21_V_per_m2": -1.87, "asymmetry": 0.64, "isotope": "87Rb", "quadrupole_coupling_size_MHz": 6.03, "highest_NQR_line_MHz": 3.22}, "Tl": {"Vzz_1e21_V_per_m2": -4.11, "asymmetry": 0.74}, "Cd": {"Vzz_1e21_V_per_m2": 2.96, "asymmetry": 0.6}, "I1": {"Vzz_1e21_V_per_m2": 40.4, "asymmetry": 0.07, "Vzz_axis": "towards a neighbouring Cd", "isotope": "127I", "quadrupole_coupling_size_MHz": 671, "highest_NQR_line_MHz": 201}, "I2": {"Vzz_1e21_V_per_m2": 37.2, "asymmetry": 0.01, "Vzz_axis": "towards a neighbouring Cd", "isotope": "127I", "quadrupole_coupling_size_MHz": 619, "highest_NQR_line_MHz": 186}, "I3": {"Vzz_1e21_V_per_m2": 21.7, "asymmetry": 0.12, "Vzz_axis": "towards a neighbouring Cd", "isotope": "127I", "quadrupole_coupling_size_MHz": 360, "highest_NQR_line_MHz": 108}}}, "ground_state": {"method": "r²SCAN+rVV10", "program": "dft", "energy_above_hull_meV_per_atom": 26, "magnetic_order": "none"}, "notes_on_the_results": {"notes": ["By Löwdin's projections, I1's p orbital along the axis of Vzz holds 1.69 electrons, and the two across it 1.92 each on average; I2's p orbital along the axis of Vzz holds 1.71 electrons, and the two across it 1.93 each on average; I3's p orbital along the axis of Vzz holds 1.78 electrons, and the two across it 1.85 each on average. These counts move charge from anions to cations, so they compare only between sites with like neighbours, and to about 0.03 electron. In our tests such counts followed large changes of a gradient, but not always those of about 10%."]}, "run_times": {"this_property": ["r²SCAN+rVV10 single point with electric field gradients (14 atoms, 72 k-points): 34 s on 16 vCPUs (Intel Xeon).", "r²SCAN+rVV10 single point (14 atoms, 72 k-points): 29 s on 16 vCPUs (Intel Xeon).", "Together these used 17 vCPU-minutes."]}}